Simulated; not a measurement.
{"formula": "RaGa2Sb2O7", "space_group": "R32", "property": "Mössbauer parameters", "of": {"nucleus": "121Sb"}, "method": {"name": "r²SCAN", "program": "dft", "known_error": "In our tests its isomer shifts missed 16 measured ones by 0.5 mm/s on average, and its quadrupole couplings missed 83 measured ones of various elements, three of them Sb's, by 10% in the median."}, "notes": ["The parameters are for atoms at rest. Velocities are for the γ ray of 37.13 keV. The coupling is eQVzz, for the ground level's tabulated quadrupole moment Q of −543 mb (Stone, IAEA, INDC(NDS)-0833, 2021).", "The isomer shift is against InSb, from the density at the nucleus by a straight line that is fitted to the measured shifts of 16 sites. In our tests that line put InSb itself at +0.47 mm/s, and not at zero. How well it ranks similar crystals hasn't been tested.", "Spin–orbit coupling is left out, which can move the gradients at and beside Sb. In our tests it moved some heavy elements' by next to nothing, and Bi's in Bi₂Se₃ by over half.", "The remaining notes are on the crystal's structure and ground state.", "Nearly all the compounds of Ra from which the hull is built are copies of like elements' compounds, so a missing competing phase is likelier than usual.", "The gap in r²SCAN is typically 20 to 30% too narrow, by our tests."], "values": {"sites": {"Sb": {"isomer_shift_mm_per_s": -1.6, "quadrupole_coupling_mm_per_s": 14.9, "Vzz_1e21_V_per_m2": -34.0, "asymmetry": 0, "Vzz_axis": "along c"}}}, "structure": {"cell": {"a": 5.567, "c": 25.042}, "sites": [["Ra", "3a", 0, 0, 0], ["Ga", "6c", 0, 0, 0.4286], ["Sb", "6c", 0, 0, 0.2223], ["O", "3b", 0, 0, 0.5], ["O", "18f", 0.0086, 0.4154, 0.9316]], "relaxed_in": "r²SCAN", "starting_structure": "a guess, made by putting other elements into another crystal's structure, with its cell estimated from like compounds, by learned potentials and a fit to DFT's volumes"}, "ground_state": {"method": "r²SCAN", "program": "dft", "energy_above_hull_meV_per_atom": 0, "magnetic_order": "none"}, "notes_on_the_results": {"notes": ["By Löwdin's projections, Sb's valence shell holds 1.57 s and 1.95 p electrons, of which the p orbital along the axis of Vzz holds 0.90 electrons, and the two across it 0.53 each on average. These counts move charge from anions to cations, so they compare only between sites with like neighbours, and to about 0.03 electron. In our tests such counts followed large changes of a gradient, but not always those of about 10%. In a few test crystals an s electron was worth about −19 mm/s of shift, and a p electron +1."]}, "run_times": {"this_property": ["r²SCAN single point with electric field gradients (12 atoms, 196 k-points): 34 s on 4 vCPUs (Intel Xeon).", "r²SCAN single point (12 atoms, 196 k-points): 38 s on 4 vCPUs (Intel Xeon).", "Together these used 4.8 vCPU-minutes."]}}